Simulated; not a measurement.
{"formula": "LiCdIn2Cl5", "space_group": "Cmc2_1", "property": "electric field gradients and quadrupole couplings", "method": {"name": "r²SCAN+rVV10", "program": "dft", "known_error": "In our tests on 74 crystals, 83 quadrupole couplings of various elements lay typically 10% from the measured ones, and within 25% four times in five, though small ones can be far off."}, "notes": ["The gradients are for atoms at rest. Vzz is the tensor's principal value of largest size. A coupling is the size of eQVzz/h, for the isotope's tabulated quadrupole moment Q (Stone, IAEA, INDC(NDS)-0833, 2021). A site's number counts its element's sites in the structure's order.", "Spin–orbit coupling is left out, which can move the gradients at and beside In. In our tests it moved some heavy elements' by next to nothing, and Bi's in Bi₂Se₃ by over half.", "The remaining notes are on the crystal's structure and ground state.", "The gap of a halide in r²SCAN+rVV10 is typically 25 to 35% too narrow, by our tests."], "caution": "Some of these results are doubtful; see the notes after them.", "structure": {"cell": {"a": 3.932, "b": 17.553, "c": 13.373}, "sites": [["Li", "4a", 0, 0.0487, 0], ["Cd", "4a", 0, 0.2957, 0.4217], ["In", "4a", 0, 0.3662, 0.1264], ["In", "4a", 0, 0.3988, 0.7664], ["Cl", "4a", 0, 0.0078, 0.6562], ["Cl", "4a", 0, 0.1474, 0.4399], ["Cl", "4a", 0, 0.1827, 0.0537], ["Cl", "4a", 0, 0.2132, 0.7919], ["Cl", "4a", 0, 0.4496, 0.4038]], "relaxed_in": "r²SCAN+rVV10", "starting_structure": "a calculated one from the Alexandria database"}, "values": {"sites": {"Li": {"Vzz_1e21_V_per_m2": 0.093, "asymmetry": 0.42, "isotope": "7Li", "quadrupole_coupling_size_MHz": 0.09, "highest_NQR_line_MHz": 0.046}, "Cd": {"Vzz_1e21_V_per_m2": 2.3, "asymmetry": 0.5}, "In1": {"Vzz_1e21_V_per_m2": 2.71, "asymmetry": 0.24, "isotope": "115In", "quadrupole_coupling_size_MHz": 50.6, "highest_NQR_line_MHz": 8.4}, "In2": {"Vzz_1e21_V_per_m2": -3.06, "asymmetry": 0.75, "isotope": "115In", "quadrupole_coupling_size_MHz": 57.0, "highest_NQR_line_MHz": 9.06}, "Cl1": {"Vzz_1e21_V_per_m2": -2.13, "asymmetry": 0.5, "Vzz_axis": "towards a neighbouring Li", "isotope": "35Cl", "quadrupole_coupling_size_MHz": 4.21, "highest_NQR_line_MHz": 2.19}, "Cl2": {"Vzz_1e21_V_per_m2": 4.98, "asymmetry": 0.49, "Vzz_axis": "towards a neighbouring Cd", "isotope": "35Cl", "quadrupole_coupling_size_MHz": 9.83, "highest_NQR_line_MHz": 5.1}, "Cl3": {"Vzz_1e21_V_per_m2": -4.72, "asymmetry": 0.81, "Vzz_axis": "towards a neighbouring Li", "isotope": "35Cl", "quadrupole_coupling_size_MHz": 9.33, "highest_NQR_line_MHz": 5.15}, "Cl4": {"Vzz_1e21_V_per_m2": -7.14, "asymmetry": 0.59, "Vzz_axis": "along b", "isotope": "35Cl", "quadrupole_coupling_size_MHz": 14.1, "highest_NQR_line_MHz": 7.45}, "Cl5": {"Vzz_1e21_V_per_m2": 5.54, "asymmetry": 0.25, "Vzz_axis": "at 85° to its shortest bond (to Li)", "isotope": "35Cl", "quadrupole_coupling_size_MHz": 10.9, "highest_NQR_line_MHz": 5.53}}}, "ground_state": {"method": "r²SCAN+rVV10", "program": "dft", "energy_above_hull_meV_per_atom": 32, "magnetic_order": "none"}, "notes_on_the_results": {"notes": ["By Löwdin's projections, Cl2's p orbital along the axis of Vzz holds 1.84 electrons, and the two across it 1.84 each on average; Cl4's p orbital along the axis of Vzz holds 1.90 electrons, and the two across it 1.84 each on average; Cl5's p orbital along the axis of Vzz holds 1.84 electrons, and the two across it 1.92 each on average. These counts move charge from anions to cations, so they compare only between sites with like neighbours, and to about 0.03 electron. In our tests an imbalance of under 0.2 electron followed the gradient poorly.", "Where the asymmetry is near 1, Vzz's sign and axis say little."]}, "run_times": {"this_property": ["r²SCAN+rVV10 single point with electric field gradients (18 atoms, 120 k-points): 22 s on 16 vCPUs (Intel Xeon).", "r²SCAN+rVV10 single point (18 atoms, 120 k-points): 33 s on 16 vCPUs (Intel Xeon).", "Together these used 15 vCPU-minutes."]}}